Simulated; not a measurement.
{"formula": "YMoN3", "space_group": "P2_1/m", "property": "Seebeck coefficient against doping and temperature", "of": {"carriers": "electrons"}, "method": {"name": "Boltzmann equation at a constant relaxation time, on HSE06's bands with spin–orbit coupling, as our own script fitted them to its levels and r²SCAN's", "program": "The DFT code and BoltzTraP2 26.3.1", "known_error": "In our only tests with gaps over 1 eV in r²SCAN, on three oxides and TiCoSb, whose gaps reach 2.2 eV, it fell short of all 14 measured coefficients, typically by a third."}, "notes": ["BoltzTraP2 interpolated the bands from 518 k-points that symmetry leaves distinct, and misses further points near the edges by about 1 meV.", "Each mass is that of one parabolic band with as many electrons and the same conductivity or Seebeck coefficient.", "The values without an axis are for grains of all orientations side by side. In so low a symmetry the axes are the conductivity's principal ones, which are found anew at each doping and temperature.", "While one sign of carrier conducts, the coefficient depends on how the relaxation time changes with energy, and not on its length. The second set of values has scattering in proportion to the density of states, which in doped crystals missed measurements by more, nearly always falling short, and sometimes had the wrong sign.", "The highest power factor is sought among the dopings of 10¹⁷ to 10²¹ per cm³ that give the coefficient the carriers' own sign, and leave the Fermi level within 0.5 eV of the gap.", "Doping only moves the Fermi level in the static crystal's bands, which is crude at 10²¹ per cm³. Phonon drag and polarons are left out, and whether the crystal can be so doped or so heated isn't calculated.", "The remaining notes are on the crystal's structure and ground state.", "The gap in r²SCAN is typically 20 to 30% too narrow, by our tests."], "values": {"net_doping_per_cm3": [1e+18, 1e+19, 1e+20, 1e+21], "seebeck_coefficient_microvolt_per_K": {"300 K": [-485, -290, -118, -36], "600 K": [-581, -384, -198, -76], "900 K": [-647, -449, -258, -111]}, "seebeck_coefficient_with_scattering_by_density_of_states_microvolt_per_K": {"300 K": [-429, -237, -73, 19], "600 K": [-516, -319, -133, 5], "900 K": [-571, -373, -180, -22]}, "seebeck_coefficient_by_axis_microvolt_per_K": {"best conducting": {"300 K": [-483, -288, -117, -38], "600 K": [-580, -383, -197, -79], "900 K": [-647, -450, -259, -114]}, "second": {"300 K": [-487, -292, -120, -33], "600 K": [-583, -386, -199, -72], "900 K": [-646, -449, -257, -110]}, "third": {"300 K": [-485, -290, -117, -37], "600 K": [-581, -384, -197, -75], "900 K": [-647, -450, -259, -108]}}, "conductivity_over_relaxation_time_1e18_per_ohm_m_s": {"300 K": [0.03, 0.29, 2.7, 16], "600 K": [0.025, 0.25, 2.4, 15], "900 K": [0.021, 0.2, 1.9, 14]}, "conductivity_over_relaxation_time_by_axis_1e18_per_ohm_m_s": {"best conducting": {"300 K": [0.04, 0.4, 3.6, 22], "600 K": [0.034, 0.34, 3.1, 20], "900 K": [0.027, 0.27, 2.6, 18]}, "second": {"300 K": [0.031, 0.31, 2.9, 18], "600 K": [0.027, 0.27, 2.5, 16], "900 K": [0.022, 0.22, 2.1, 15]}, "third": {"300 K": [0.018, 0.18, 1.6, 9.9], "600 K": [0.015, 0.15, 1.4, 9.1], "900 K": [0.012, 0.12, 1.2, 8.1]}}, "fermi_level_above_the_conduction_band_bottom_eV": {"300 K": [-0.08, -0.02, 0.07, 0.28], "600 K": [-0.22, -0.1, 0.04, 0.26], "900 K": [-0.4, -0.22, -0.02, 0.23]}, "conductivity_mass_in_electron_masses": {"300 K": [0.95, 0.96, 1.0, 1.7], "600 K": [1.1, 1.1, 1.2, 1.9], "900 K": [1.4, 1.4, 1.4, 2.1]}, "seebeck_mass_in_electron_masses": {"300 K": [0.94, 0.94, 0.95, 1.2], "600 K": [0.99, 0.99, 1.0, 1.3], "900 K": [1.1, 1.1, 1.1, 1.4]}, "highest_power_factor_over_relaxation_time_1e10_W_per_m_K2_s": {"300 K": 3.9, "600 K": 10, "900 K": 17}, "doping_at_that_power_factor_per_cm3": {"300 K": 7e+19, "600 K": 2e+20, "900 K": 5e+20}, "seebeck_coefficient_at_that_power_factor_microvolt_per_K": {"300 K": -140, "600 K": -143, "900 K": -142}, "gap_of_these_bands_eV": 2.23}, "structure": {"cell": {"a": 5.565, "b": 3.661, "c": 8.011, "beta": 109.86}, "sites": [["Y", "2e", 0.2186, 0.25, 0.1839], ["Mo", "2e", 0.1603, 0.25, 0.6749], ["N", "2e", 0.0766, 0.25, 0.8789], ["N", "2e", 0.497, 0.25, 0.7317], ["N", "2e", 0.9938, 0.25, 0.3905]], "relaxed_in": "r²SCAN", "starting_structure": "a calculated one from the Alexandria database"}, "ground_state": {"method": "r²SCAN", "program": "dft", "energy_above_hull_meV_per_atom": 17, "magnetic_order": "none"}, "notes_on_the_results": {"notes": ["The bands are r²SCAN's, corrected by a fit to HSE06's own levels at 53 k-points. Near the edges the fit misses a point that is left out of it by about 2 meV, on average.", "The bands have a gap of 2.23 eV, against a gap of 1.52 eV in r²SCAN with spin–orbit coupling.", "Within 0.3 eV of their bottom, the conduction bands have minima at Γ (one valley).", "The remaining notes are on the crystal's structure and ground state.", "The crystal lies 17 meV per atom above another structure of this formula, one from the Materials Project in space group C2/c."]}, "run_times": {"this_property": ["r²SCAN+SOC single point with band energies, 8 runs (10 atoms, 60 k-points): from 8 s (bands at 4 k-points) to 23 s (bands at 127 k-points) on 16 vCPUs, summing to 2.0 min.", "Gaussian-process model of a hybrid's correction to the bands, 3 runs: 2 s each on 4 vCPUs (AMD EPYC), summing to 6 s.", "HSE06+SOC single point with band energies, 2 runs (10 atoms, 36 k-points, light settings): 53 s (bands at 16 k-points) and 59 s (bands at 21 k-points) on 16 vCPUs (AMD EPYC).", "BoltzTraP2, band interpolation and Boltzmann transport (10 atoms, 8 bands, 518 irreducible k-points): 7 s on 4 vCPUs (AMD EPYC).", "BoltzTraP2, band interpolation and search for valleys (10 atoms, 8 bands, 518 irreducible k-points): 5 s on 4 vCPUs (AMD EPYC).", "Together these used 64 vCPU-minutes."]}}